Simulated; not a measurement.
{"formula": "BaSb2B4O12", "space_group": "C2/c", "property": "Seebeck coefficient against doping and temperature", "of": {"carriers": "electrons"}, "method": {"name": "Boltzmann equation at a constant relaxation time, on r²SCAN's bands with spin–orbit coupling", "program": "The DFT code and BoltzTraP2 26.3.1", "known_error": "In our only tests with gaps over 1 eV in r²SCAN, on three oxides and TiCoSb, whose gaps reach 2.2 eV, it fell short of all 14 measured coefficients, typically by a third. Our checks add no k-points between the lines that a note describes, so a value can occasionally be off by several times what they show, above all where many bands cross near an edge, as in a supercell."}, "notes": ["Each mass is that of one parabolic band with as many electrons and the same conductivity or Seebeck coefficient.", "The values without an axis are for grains of all orientations side by side. In so low a symmetry the axes are the conductivity's principal ones, which are found anew at each doping and temperature.", "While one sign of carrier conducts, the coefficient depends on how the relaxation time changes with energy, and not on its length. The second set of values has scattering in proportion to the density of states, which in doped crystals missed measurements by more, nearly always falling short, and sometimes had the wrong sign.", "The highest power factor is sought among the dopings of 10¹⁷ to 10²¹ per cm³ that give the coefficient the carriers' own sign, and leave the Fermi level within 0.5 eV of the gap.", "Doping only moves the Fermi level in the static crystal's bands, which is crude at 10²¹ per cm³. Phonon drag and polarons are left out, and whether the crystal can be so doped or so heated isn't calculated.", "The remaining notes are on the crystal's structure and ground state.", "The gap in r²SCAN is typically 20 to 30% too narrow, by our tests."], "values": {"net_doping_per_cm3": [1e+18, 1e+19, 1e+20, 1e+21], "seebeck_coefficient_microvolt_per_K": {"300 K": [-447, -254, -94, -19], "600 K": [-540, -344, -162, -40], "900 K": [-596, -398, -209, -62]}, "seebeck_coefficient_with_scattering_by_density_of_states_microvolt_per_K": {"300 K": [-399, -208, -59, 14], "600 K": [-485, -289, -111, 11], "900 K": [-535, -338, -150, -3]}, "seebeck_coefficient_by_axis_microvolt_per_K": {"best conducting": {"300 K": [-447, -254, null, null], "600 K": [-546, -350, -169, null], "900 K": [-604, -406, -218, null]}, "second": {"300 K": [-450, -256, -97, -23], "600 K": [-540, -344, -162, -45], "900 K": [-596, -399, -210, -66]}, "third": {"300 K": [-443, -249, -88, -8], "600 K": [-530, -333, -149, -22], "900 K": [-578, -381, -190, -38]}}, "conductivity_over_relaxation_time_1e18_per_ohm_m_s": {"300 K": [0.04, 0.39, 3.7, 26], "600 K": [0.037, 0.37, 3.5, 24], "900 K": [0.034, 0.34, 3.2, 22]}, "conductivity_over_relaxation_time_by_axis_1e18_per_ohm_m_s": {"best conducting": {"300 K": [0.046, 0.46, 4.3, null], "600 K": [0.043, 0.43, 4.2, 33], "900 K": [0.041, 0.41, 4.0, 29]}, "second": {"300 K": [0.045, 0.45, 4.3, 30], "600 K": [0.043, 0.43, 4.1, 28], "900 K": [0.039, 0.39, 3.8, 26]}, "third": {"300 K": [0.028, 0.28, 2.5, 11], "600 K": [0.025, 0.24, 2.2, 11], "900 K": [0.021, 0.21, 1.9, 9.8]}}, "fermi_level_above_the_conduction_band_bottom_eV": {"300 K": [-0.07, 0.0, 0.1, 0.41], "600 K": [-0.2, -0.07, 0.08, 0.39], "900 K": [-0.35, -0.17, 0.04, 0.37]}, "conductivity_mass_in_electron_masses": {"300 K": [0.71, 0.71, 0.76, 1.1], "600 K": [0.76, 0.77, 0.8, 1.2], "900 K": [0.84, 0.84, 0.88, 1.3]}, "seebeck_mass_in_electron_masses": {"300 K": [0.7, 0.7, 0.72, null], "600 K": [0.72, 0.72, 0.73, 0.67], "900 K": [0.74, 0.74, 0.75, 0.7]}, "highest_power_factor_over_relaxation_time_1e10_W_per_m_K2_s": {"300 K": null, "600 K": 9.3, "900 K": 15}, "doping_at_that_power_factor_per_cm3": {"300 K": null, "600 K": 1e+20, "900 K": 2e+20}, "seebeck_coefficient_at_that_power_factor_microvolt_per_K": {"300 K": null, "600 K": -136, "900 K": -153}, "gap_of_these_bands_eV": 4.34}, "structure": {"cell": {"a": 6.982, "b": 11.857, "c": 11.108, "beta": 102.64}, "sites": [["Ba", "4e", 0, 0.5339, 0.25], ["Sb", "4c", 0.25, 0.25, 0], ["Sb", "4e", 0, 0.1924, 0.25], ["B", "8f", 0.1175, 0.0273, 0.8915], ["B", "8f", 0.1482, 0.1719, 0.6203], ["O", "8f", 0.0279, 0.2617, 0.5872], ["O", "8f", 0.0768, 0.0621, 0.6232], ["O", "8f", 0.1531, 0.3186, 0.3423], ["O", "8f", 0.1627, 0.0768, 0.3543], ["O", "8f", 0.1939, 0.1824, 0.1486], ["O", "8f", 0.2255, 0.4049, 0.0624]], "relaxed_in": "r²SCAN", "starting_structure": "a measured one from the Crystallography Open Database"}, "ground_state": {"method": "r²SCAN", "program": "dft", "energy_above_hull_meV_per_atom": 0, "magnetic_order": "none"}, "notes_on_the_results": {"notes": ["The bands have a gap of 4.34 eV, against a gap of 4.34 eV without spin–orbit coupling.", "Within 0.3 eV of their bottom, the conduction bands have minima at Γ (one valley).", "The sums count the calculated bands' states within 1.2 eV of the band edges, with BoltzTraP2's limit on the Fermi function's argument (fd._FD_XMAX) set to 60. For the second set, our script finds the mean squared velocity at each energy in bins of 0.005 meV, on up to eight randomly shifted k-meshes.", "BoltzTraP2 interpolated the bands from 270 k-points that symmetry leaves distinct, and misses further points near the edges by about 2 meV. The crystal's lattice planes lie up to 10.8 Å apart, so each k-point near a band edge was put on a line of 12 across the zone, at right angles to those planes. As a check, the sums were repeated with lines of half as many, and with a Fourier series that is smoother from one line to the next, each time with other random shifts. That changes the given tables of Seebeck coefficients and conductivities by 5% or less, with a coefficient's size taken as at least 86 μV/K and at most 500. Any that it changes by over 5%, or doesn't give, is null, as is an axis's coefficient wherever its conductivity is. So is any mass or power factor that rests on one, or itself changes by over 10%, or whose best doping isn't settled."]}, "run_times": {"this_property": ["r²SCAN+SOC single point with band energies, 3 runs (38 atoms, 24 k-points): from 37 s (bands at 10 k-points) to 2.5 min (bands at 91 k-points) on 16 vCPUs (Intel Xeon), summing to 4.2 min.", "r²SCAN+SOC single point with band energies, 2 runs (38 atoms, 24 k-points): 2.2 min (bands at 91 k-points) and 4.3 min (bands at 92 k-points) on 16 vCPUs (Intel Xeon).", "BoltzTraP2, band interpolation and Boltzmann transport, 3 runs (38 atoms, 21 bands): from 32 s (270 irreducible k-points) to 38 s (147 irreducible k-points) on 4 vCPUs (AMD EPYC), summing to 1.8 min.", "BoltzTraP2, band interpolation and search for valleys (38 atoms, 21 bands, 93 irreducible k-points): 2 s on 4 vCPUs (AMD EPYC).", "Together these used 3.0 vCPU-hours."]}}